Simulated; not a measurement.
{"formula": "Nb14WAl", "space_group": "P4/mmm", "property": "optical response and colour of a metal", "method": {"name": "r²SCAN", "program": "dft", "known_error": "In our tests on 21 metals, its reflectance near 633 nm missed the measured one by 4 percentage points in the median, but by 19 to 28 in copper, TiN and AuAl₂, and in an earlier test by 38 in VN."}, "notes": ["The spectrum is that of independent particles, without local fields or spin–orbit coupling. The free electrons' damping isn't calculated, but taken as 0.1 eV. The transitions between bands are smeared by 0.1 eV, and their lifetimes, which would smooth peaks and dips, are left out.", "A reflectance is a flat surface's at normal incidence, and the colour is that of its mirror reflection in daylight. They and ε are means over polarisations. The film is free-standing and has that mean ε, and the sunlight is AM1.5G. The sphere is far smaller than the wavelength, and a value for a range is a mean over photon energy.", "The lowest plasmon is taken as the first energy at which ε₁ rises through zero with an ε₂ under 2, or under 5 if that zero is sharp. The strongest peak of energy loss can lie far higher. Over 8 eV ε₁ often grazes zero, so the plasmon can be many eV wide, and another zero could have counted. Its energy hasn't been tested against measurement."], "structure": {"cell": {"a": 6.568, "c": 6.584}, "sites": [["Nb", "1a", 0, 0, 0], ["Nb", "1c", 0.5, 0.5, 0], ["Nb", "2e", 0, 0.5, 0.5], ["Nb", "2f", 0, 0.5, 0], ["Nb", "8r", 0.2459, 0.2459, 0.2513], ["W", "1b", 0, 0, 0.5], ["Al", "1d", 0.5, 0.5, 0.5]], "relaxed_in": "r²SCAN", "starting_structure": "a calculated one from the Alexandria database"}, "values": {"unscreened_plasma_energy_of_free_electrons_eV": 5.62, "polarisation_of_plasmon_and_onset": "none, as they are those of the mean ε", "lowest_plasmon_eV": 21.22, "interband_onset_eV": null, "reflectance_percent": {"450 nm": 55, "550 nm": 57, "633 nm": 66, "650 nm": 67}, "permittivity_at_633_nm": {"ε1": -11, "ε2": 21}, "interband_ε2": {"0.5 eV": 107, "0.75 eV": 79, "1 eV": 53, "1.25 eV": 42, "1.5 eV": 31, "2 eV": 19, "3 eV": 18, "5 eV": 17}, "plasmonic_quality_−ε1/ε2_at_633_nm": 0.54, "colour_CIELAB": {"L*": 81, "a*": 5, "b*": 4, "C*": 6}, "sunlight_absorbed_by_an_opaque_piece_percent": 31, "daylight_through_a_10_nm_film_percent": 23, "width_of_hyperbolic_range_eV": 0.0, "absorption_of_a_small_sphere_in_water_um2_per_um3": {"400 to 700 nm": 13, "700 to 1350 nm": 3.2}, "mean_interband_ε2_from_800_to_2500_nm": 59}, "ground_state": {"method": "r²SCAN", "program": "dft", "energy_above_hull_meV_per_atom": 31, "magnetic_order": "none"}, "notes_on_the_results": {"notes": ["The free electrons' plasma energy is 5.62 eV (5.6 across c and 5.7 along c). The mean ε₁ first rises through zero at 3.69 eV, but with an ε₂ of 15 that is too damped to count as a plasmon. The lowest zero that is sharp, or has little loss, is the plasmon at 21.22 eV.", "Up to 8 eV, the mean ε₂ of the transitions between bands has a local peak of 20 at 4.7 eV. It is already over 1 at 0.3 eV, the lowest energy that is looked at, so no onset is given. A clear window, in which it stays under 1 just above the plasmon, is looked for only where the plasmon lies under 5 eV.", "The absorption of a small sphere of it in water has no strong, clear peak between 0.5 and 5 eV, but rises to 30 μm² per μm³ by 5 eV. The sphere's plasmon needs ε₁ near −3.5 and a small ε₂.", "From 3.66 eV to 3.77 eV, ε₁ is negative for one polarisation and positive for another. But to count as hyperbolic it has to be larger in size than ε₂ in both, and no such range is 0.05 eV wide. Within that stretch it comes nearest at 3.71 eV, where ε is 0.35 + 15i across c and −0.30 + 16i along c."]}, "run_times": {"this_property": ["r²SCAN single point with independent-particle optics (16 atoms, 200 k-points, 100-point k-mesh for the optics, 264 bands, k·p interpolation between the k-points): 5.3 min on 4 vCPUs (Intel Xeon)."]}}